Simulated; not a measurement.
{"formula": "Na2AgYI6", "space_group": "R3", "property": "orbital make-up of the electronic states", "method": {"name": "r²SCAN+rVV10, with Löwdin's projections of the states", "program": "our DFT code", "known_error": "In our tests on 61 crystals, our DFT code and VASP agreed within 0.05 eV on a centre and 1 point on a share nine times in ten, but another choice of orbitals often changes a share by 10 to 60% of itself, and typically moves a centre by 0.1 eV, or by 0.3 for an early metal's d and 0.7 for a metal's p."}, "notes": ["Our DFT code projects the states on free atoms' orbitals, made orthogonal by Löwdin's method, and our own script averages over energy, so counts and shares are approximate.", "A shell's centre is the mean energy of the middle 80% of its filled states, over all its element's atoms, and its marks are the means around their 10% and 90% points. Its count includes its share of the bonds, so a formally empty shell has one too.", "Energies are from the valence-band top, and states are counted down to −12 eV, or −17 for Y 4d and I 5p. A shell may have gaps between its marks, so its centre is a mean and needn't be a level. Weight in a distant band can pull a mark far out, and the centre too.", "The shares of the highest filled and the lowest empty state are means over any states that are degenerate with them. Those within 0.3 eV can differ, since a flatter band nearby can outweigh that state.", "The rest of the states lies in shells that aren't named, such as most elements' outer s, or in no orbital, as between the atoms. Most metals' empty p shells aren't projected on, so their neighbours' counts and shares take in part of that weight.", "The d shell of Y is wide enough to take in part of the neighbours' states, so its weight in the filled states can be too high.", "These states are calculated without spin–orbit coupling, which would split I 5p.", "The remaining notes are on the crystal's structure and ground state.", "r²SCAN+rVV10 puts Cu's and Ag's filled d levels too high, so such a compound's gap is typically 1 to 2 eV too narrow, and can close.", "With spin–orbit coupling a gap in r²SCAN+rVV10 is usually too narrow, so it needn't be nearer the real one than the gap without."], "values": {"filled_shells": {"Ag 4d": {"electrons_per_atom": 9.9, "centre_eV": -2.39, "lower_mark_eV": -3.3, "upper_mark_eV": -0.8}, "Y 4d": {"electrons_per_atom": 1.7, "centre_eV": null, "lower_mark_eV": null, "upper_mark_eV": -0.8}, "I 5p": {"electrons_per_atom": 5.5, "centre_eV": -1.35, "lower_mark_eV": -2.8, "upper_mark_eV": -0.3}}, "shares_within_0.3_eV_of_the_valence_band_top_percent": {"I 5p": 85, "Ag 4d": 13, "Y 4d": 1, "the rest": 1}, "shares_within_0.3_eV_of_the_conduction_band_bottom_percent": {"Y 4d": 73, "I 5p": 7, "the rest": 20}, "shares_of_the_highest_filled_state_percent": {"I 5p": 81, "Ag 4d": 17, "the rest": 1}, "shares_of_the_lowest_empty_state_percent": {"Y 4d": 70, "I 5p": 5, "the rest": 25}}, "structure": {"cell": {"a": 7.783, "c": 21.41}, "sites": [["Na", "3a", 0, 0, 0], ["Na", "3a", 0, 0, 0.4832], ["Ag", "3a", 0, 0, 0.2172], ["Y", "3a", 0, 0, 0.807], ["I", "9b", 0.0188, 0.3364, 0.3995], ["I", "9b", 0.0289, 0.6768, 0.5657]], "relaxed_in": "r²SCAN+rVV10", "starting_structure": "a calculated one from the Alexandria database"}, "ground_state": {"method": "r²SCAN+rVV10", "program": "our DFT code", "energy_above_hull_meV_per_atom": 31, "magnetic_order": "none"}, "notes_on_the_results": {"notes": ["Part of Y 4d lies far down, among the s bands, which pull its lower mark down to −9.7 eV, and can pull its centre too, which comes out at −2.34 eV, so neither is given as a value."]}, "run_times": {"this_property": ["Our DFT code, r²SCAN+rVV10 single point with density of states (10 atoms, 4×4×4 k-mesh, 9×9×9 k-mesh for the density of states): 53 s on 16 vCPUs (Intel Xeon)."]}}